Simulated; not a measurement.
{"formula": "SmGdO2Se", "space_group": "P3m1", "property": "refractive index and optical absorption", "method": {"name": "r²SCAN by independent particles, moved to HSE06's gap, without excitons, local fields, phonons or spin–orbit coupling", "program": "our DFT code", "known_error": "We have no test on magnets or with 4f electrons held in the core, and in our tests on 54 other crystals with direct gaps over 1.2 eV, it missed the refractive index measured below the gap by 3% on average."}, "notes": ["In a magnet one shift for all transitions is crude, and those within an ion's own shell, which colour many such crystals, are missing. The 4f electrons of Sm are held in the core, so every transition from or to them is missing, and the real crystal can absorb light below these onsets. r²SCAN misplaces the f levels of Gd, so the transitions from or to them are unreliable.", "Spin–orbit coupling, which is left out, may lower the onsets.", "The onsets share the error of HSE06's gap. In our tests on six semiconductors with 4f electrons in the core, HSE06's gap was narrower than the measured one, mostly an edge of absorption, by 0.35 eV on average and by up to 0.6.", "The remaining notes are on the crystal's structure and ground state.", "Sm is calculated as trivalent, with its 4f electrons held in the core, so their moment and levels are left out. Its PAW file is pslibrary's, regenerated with an added f projector that was set by agreement with VASP.", "Sm's empty 4f level may really lie below the conduction band, and narrow the gap.", "The gap in r²SCAN is usually too narrow, unless a real 4f level lies inside it.", "r²SCAN can choose the wrong magnetic order, or give one to a crystal that really has none."], "caution": "Some of these results are doubtful; see the notes after them.", "values": {"refractive_index_at_long_wavelengths": 2.26, "electronic_permittivity": 5.09, "refractive_index_at_589_nm": 2.33, "refractive_index_at_589_nm_by_polarisation": {"across c": 2.32, "along c": 2.36}, "birefringence_at_long_wavelengths": 0.038, "birefringence_at_589_nm": 0.039, "abbe_number": 23, "onset_of_direct_absorption_at_1_per_μm_eV": 4.0, "onset_above_band_gap_eV": 0.84, "onset_of_direct_absorption_at_10_per_μm_eV": 4.57, "direct_absorption_at_589_nm_per_μm": 0, "efficiency_of_an_ideal_solar_cell_0.5_μm_thick_by_direct_absorption_percent": 0.2}, "structure": {"cell": {"a": 3.914, "c": 6.908}, "sites": [["Sm", "1a", 0, 0, 0], ["Gd", "1b", "1/3", "2/3", 0.4207], ["O", "1a", 0, 0, 0.3379], ["O", "1b", "1/3", "2/3", 0.0875], ["Se", "1c", "2/3", "1/3", 0.7086]], "relaxed_in": "r²SCAN", "starting_structure": "a calculated one from the Open Quantum Materials Database"}, "ground_state": {"method": "r²SCAN", "program": "our DFT code", "energy_above_hull_meV_per_atom": 1, "magnetic_order_without_the_4f_moments_of_Sm": "antiferromagnetic"}, "notes_on_the_results": {"notes": ["Every transition is moved up by 0.71 eV, which makes the least direct gap 3.45 eV, as in HSE06. The band gap in HSE06 is 3.16 eV, and without phonons nothing is absorbed between the two.", "The transition across r²SCAN's least direct gap is weak: its Kane energy 2|p|²/m is 0.02 eV, as a mean over polarisations (0.03 across c and 0.00 along c). That is summed over the 2 transitions within about 0.03 eV of the lowest. The first transition at that point whose mean Kane energy is 1 eV or more lies 1.27 eV higher.", "Direct absorption that is under 1 per μm, but can still matter in a thick piece, begins at the least direct gap of 3.45 eV.", "Some polarisation reaches 1 per μm at 3.96 eV, and at 4.04 eV all of them do, a spread of 0.08 eV. By axis, it is first reached at 3.99 eV across c and 4.02 eV along c.", "Up to 10 eV, the mean ε₂, smoothed by 0.1 eV, has peaks of 5.1 at 5.4 eV and 11 at 7.8 eV.", "Sunlight (AM1.5G) offers 1.2 mA/cm² above the band gap of 3.16 eV, of which a film 500 nm thick on a mirror, with no reflection at its front, absorbs 0.1 by direct transitions. With only the radiative loss of a perfect absorber with that gap, a film's efficiency would be 0.2%.", "The order of its spins splits polarisations that the given structure makes alike, so the spread of the onsets is unsure, and the birefringence may owe something to that order."]}, "run_times": {"this_property": ["Our DFT code, HSE06 single point with band energies (10 atoms, 48 k-points, bands at 3 k-points, spin-polarised): 4.0 min on 16 vCPUs (Intel Xeon).", "Our DFT code, r²SCAN single point with independent-particle optics (10 atoms, 288 k-points, 128 bands, k·p interpolation between the k-points, spin-polarised): 2.2 min on 16 vCPUs (Intel Xeon).", "Our DFT code, r²SCAN single point with independent-particle optics (10 atoms, 288 k-points, 1 k-point for the optics, 52 empty bands, spin-polarised): 51 s on 16 vCPUs (Intel Xeon).", "Together these used 1.9 vCPU-hours."]}}